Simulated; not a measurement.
{"reaction": "[Co(H₂O)₆]²⁺ + C₂H₇NO ⇌ [Co(C₂H₇NO)(H₂O)₄]²⁺ + 2 H₂O", "what": "Binding of C₂H₇NO, to give Co(II) with 1 × ethanolamine, at a net charge of +2", "ligand": {"name": "ethanolamine", "as_a_neutral_molecule": "C₂H₇NO", "SMILES_without_its_movable_protons,_and_with_its_donors_numbered": "[NH2:1]CC[O-:2]"}, "about": "An equilibrium in water at 25 °C and infinite dilution, of the sort that decides what wet etches, cleans and polishes dissolve and keep in solution. A complex here has one central atom, and is given in its lowest form found, with whatever number of bound waters that has. Ions and ligands are crossed to fill series, so many of these species would really precipitate, polymerise or react further, or form too slowly to be seen, and none of that is considered.", "series": ["Binding of C₂H₇NO, to give M(II) with 1 × ethanolamine, at a net charge of +2", "Binding of L, with a charge of 0, to give Co(II) with 1 × L, at a net charge of +2", "Binding of C₂H₇NO, to give Co(II) with n × ethanolamine, at a net charge of +2"], "method": {"solvent": "There are two models of the water, both inside a continuum. The fuller one gives each solute 12 explicit outer waters, beyond any that are bound to its centre. The other has no outer waters. The continuum has no hydrogen bonds, and hydrates small or highly charged ions too weakly, so without outer waters a reaction that neutralises charge is often too favourable by many powers of ten.", "structures": "The learned potential OrbMol-v2, with a cheap continuum and corrections from DFT, searched the number of bound waters, the donors, the protons' places, the shape and the conformation. The lowest forms were then relaxed in B3LYP-D4 by PySCF, in C-PCM water with SMD's radii, with def2-SVP on H to F, def2-TZVP on heavier atoms (less the main groups' f functions), and diffuse functions on N, chalcogens and halogens. They were ranked by their free energy in ωB97M-V, the main method, less 8 kJ/mol for each bound water, which is our estimate of its gain from outer waters. The lowest was given outer waters, as were any close second and any likely form with one or two more bound waters, which may last only among outer ones. The lowest of those was then taken, by that method and the potential's vibrations, or by DFT's own where those were in doubt. It's used in every method. The model with no outer waters uses the form from which that cluster was begun, which needn't be its own lowest. Except under its clusters, a species is described below as it is with no outer waters.", "outer_waters": "The learned potential searched about 250 arrangements of the outer waters on that form, and B3LYP-D4 relaxed the whole of the likeliest cluster in which the solute keeps its protons and ligands. Its vibrations are from one-sided differences of DFT's forces, less the potential's estimate of their anharmonic error. A solute X has the chemical potential of X(H₂O)₁₂, less that of (H₂O)₁₂ at a twelfth of the liquid's concentration. One minimum so stands for the liquid's many arrangements. Bound waters may come off as it relaxes, which leaves more than 12 outer ones, and those further ones are subtracted at water's own chemical potential. The solute's conformation isn't searched again among the waters, so it may keep an inner hydrogen bond that they would really open. A free ligand, or an ion with only water's ligands, usually has the mean of two or three independent searches. Any CCSD(T) value with outer waters is ωB97M-V's, plus what CCSD(T) changes in the reaction without them, in which each proton is for this counted as H₃O⁺ less H₂O. There is none if a species has another form among the waters.", "free_energies": "All methods share the terms for nuclear motion: a rigid rotor with B3LYP-D4's unscaled harmonic vibrations, from differences of its forces, with Grimme's free-rotor entropy for modes under about 100 cm⁻¹. Small imaginary wavenumbers, which waters' nearly free turns often give, count as real. The terms include the spin's multiplicity and the symmetry number, which for a complex and its clusters is that of its donors on the nearest ideal polyhedron, halved if it's chiral and its ligand isn't. A linear complex has the whole molecule's, if that is larger. Other forms, conformers and orbital degeneracy aren't counted. Solutes are at 1 mol/L, and water is the pure liquid.", "energies": "Final energies are single points by PySCF, in the def2-TZVPD basis with density fitting, in SMD's continuum of water at 25 °C, with SMD18's radii for Br and I and at least 2 Å for each metal. Elements past Kr have def2's scalar-relativistic core potentials, and there is no other relativity, no spin–orbit coupling and no counterpoise correction. The second continuum is C-PCM, with 1.2 times the van der Waals radii (1.32 Å for H, and at least 2.4 Å for metals) and no surface tensions. The values in a vacuum are on the same structures. There most ions with two or more negative charges don't bind their last electrons, which only the basis holds in. Open shells are unrestricted. Several fillings of the centre's open shell were tried where its levels lie close.", "water": "With outer waters, a water molecule's chemical potential is the step from (H₂O)₁₂ to (H₂O)₁₃, by the means of about 16 searches of each. Without them, it's that of one molecule in the continuum, at 55.34 mol/L.", "properties": "Charges, spins and Wiberg's bond orders are of ωB97M-V's orbitals in SMD, in intrinsic atomic orbitals that are built on the free atoms' Hartree–Fock orbitals. The frontier levels are that calculation's too, where the lowest empty one is often a diffuse state, and the dipole is about the centre of mass.", "tests": "Of 464 species that were searched again with twice the starts, 13 came out over 14 kJ/mol lower with outer waters, which is 2.5 powers of ten in a constant, and 13 as much higher. The largest fall was 25 kJ/mol. Of 925 searches of outer waters on ions that had several, 1 ended over 25 kJ/mol above their middle one, or the lower of two. Such a stray is left out, but wouldn't be noticed in a complex with a ligand, which nearly always has only one. In 189 reactions with no outer waters, ωB97M-V/def2-QZVPPD was 2.9 kJ/mol from the main method on average (4.2% of their free energies' mean size). In 189 reactions with no outer waters, ωB97M-V by Psi4 was 0.9 kJ/mol from the main method on average (1.3% of their free energies' mean size).", "runs": "The runs below include those on rival forms, whose warnings needn't apply to the forms that are used."}, "results": [{"model": "with 12 outer waters", "equation": "[Co(H₂O)₆]²⁺ + C₂H₇NO ⇌ [Co(C₂H₇NO)(H₂O)₄]²⁺ + 2 H₂O", "known_error": "Against 553 binding constants that were measured, or follow from measured constants, ωB97M-V's values with 12 outer waters were 2.5 powers of ten off on average (50% of their mean size), with a mean error of +1.8. The other methods' average misses were: PBE0-D3(BJ) 3.3, r²SCAN-D4 2.9, CCSD(T) 2.5 (on 131). Between like-charged cases that differ only in the ion or the ligand, the 2741 changes were off by 67% of their measured mean size, and 92% of the 1754 of a power of ten or more had the right sign. Within one oxidation state, the 2708 changes were off by 67% of their measured mean size, and 92% of the 1736 of a power of ten or more had the right sign. The check of ωB97M-V, whose marks were 2 powers of ten, 50% and 85%, was missed. For the 172 with a ligand that we class, like this one, as binding by two donors, the mean error was +2.3, with a standard deviation of 1.8. For the 78 with this case's charges, the mean error was +2.4, with a standard deviation of 1.8. For the 52 with this ion, the mean error was +2.8, with a standard deviation of 2.4. Too few have this ligand to give an error for those.", "scatter": "Independent searches of one solute's outer waters scatter by about 6 kJ/mol, which here is a standard deviation of about 1.3 in the value.", "log₁₀ K of binding": {"ωB97M-V": 4.5, "PBE0-D3(BJ)": 4.9, "r²SCAN-D4": 4.0}, "agreement": "The 3 methods agree in sign, and span 0.9, or 20% of ωB97M-V's value. They share the structures and the model of the water, whose errors aren't in that spread."}, {"model": "with no outer waters", "equation": "[Co(H₂O)₆]²⁺ + C₂H₇NO ⇌ [Co(C₂H₇NO)(H₂O)₄]²⁺ + 2 H₂O", "known_error": "Against 553 binding constants that were measured, or follow from measured constants, ωB97M-V's values with no outer waters were 9.3 powers of ten off on average (185% of their mean size), with a mean error of +9.3. The other methods' average misses were: PBE0-D3(BJ) 10.0, r²SCAN-D4 10.1, LC-ωPBE-D3(BJ) 10.4, CCSD(T) 9.1 (on 188). Between like-charged cases that differ only in the ion or the ligand, the 2741 changes were off by 121% of their measured mean size, and 93% of the 1754 of a power of ten or more had the right sign. Within one oxidation state, the 2708 changes were off by 120% of their measured mean size, and 93% of the 1736 of a power of ten or more had the right sign. The check of ωB97M-V, whose marks were 2 powers of ten, 50% and 85%, was missed. For the 172 with a ligand that we class, like this one, as binding by two donors, the mean error was +9.8, with a standard deviation of 4.6. For the 78 with this case's charges, the mean error was +4.3, with a standard deviation of 3.5. For the 52 with this ion, the mean error was +7.8, with a standard deviation of 5.1. Too few have this ligand to give an error for those.", "log₁₀ K of binding": {"ωB97M-V": 6.8, "PBE0-D3(BJ)": 7.2, "r²SCAN-D4": 6.6, "LC-ωPBE-D3(BJ)": 8.4}, "agreement": "The 4 methods agree in sign, and span 1.8, or 26% of ωB97M-V's value. They share the structures and the model of the water, whose errors aren't in that spread.", "in_another_continuum": {"ωB97M-V in C-PCM": 7.7}}], "free_energy's_parts_kJ_per_mol": {"ωB97M-V energy in a vacuum": -73.9, "ωB97M-V SMD solvation": 42.9, "B3LYP-D4 nuclear motion, with spin and symmetry": -7.7, "total with no outer waters": -38.7, "ωB97M-V change to the model with outer waters": 13.2, "total with 12 outer waters": -25.5}, "species": [{"species": "[Co(H₂O)₆]²⁺", "spin": "quartet", "spins_tried": ["quartet"], "ωB97M-V_⟨S²⟩": 3.754, "coordination_number": 6, "shape": "octahedral", "bonds_to_the_centre": [{"donor": "H₂O", "B3LYP-D4_lengths_Å": [2.112, 2.113, 2.113, 2.126, 2.126, 2.126], "ωB97M-V_bond_orders": [0.16, 0.16, 0.16, 0.16, 0.16, 0.16]}], "ωB97M-V_charges_e": {"Co": 1.44, "H₂O, on average": 0.09}, "ωB97M-V_spin_on_the_centre": 2.8, "most_positive_proton": {"on": "O", "ωB97M-V_charge_e": 0.436, "B3LYP-D4_bond_length_Å": 0.971}, "ωB97M-V_levels_eV": {"highest filled": -10.672, "lowest empty": 0.311}, "ωB97M-V_dipole_D": 8.37, "ωB97M-V_SMD_solvation_energy_kJ_per_mol": -928.8, "B3LYP-D4_zero_point_energy_kJ_per_mol": 384.8, "B3LYP-D4_symmetric_stretch_of_the_bonds_to_the_centre_cm⁻¹": 346, "symmetry_number": 24, "searched": {"relaxations by the learned potential": 396, "constitutions ranked by DFT": 13, "forms that DFT began to relax": 12}, "other_forms": [{"form": "[Co(H₂O)₅]²⁺", "spin": "quartet", "shape": "trigonal bipyramidal", "donors": {"H₂O": 5}, "free_energy_above_it_with_no_outer_waters_kJ_per_mol": {"ωB97M-V": 27.5, "PBE0-D3(BJ)": 23.6, "r²SCAN-D4": 29.8, "LC-ωPBE-D3(BJ)": 21.7}}], "its_clusters_with_outer_waters": [{"hydrogen_bonds_given_to_the_outer_waters": 12, "hydrogen_bonds_taken_from_them": 6, "ωB97M-V_charge_on_them_e": 0.52, "B3LYP-D4_bonds_to_the_centre_Å": {"H₂O": [2.138, 2.142, 2.143, 2.153, 2.156, 2.156]}, "ωB97M-V_chemical_potential_less_that_with_no_outer_waters_kJ_per_mol": -12.3}, {"hydrogen_bonds_given_to_the_outer_waters": 12, "hydrogen_bonds_taken_from_them": 3, "ωB97M-V_charge_on_them_e": 0.63, "B3LYP-D4_bonds_to_the_centre_Å": {"H₂O": [2.072, 2.134, 2.137, 2.148, 2.15, 2.172]}, "ωB97M-V_chemical_potential_less_that_with_no_outer_waters_kJ_per_mol": -23.4}, {"hydrogen_bonds_given_to_the_outer_waters": 12, "hydrogen_bonds_taken_from_them": 4, "ωB97M-V_charge_on_them_e": 0.59, "B3LYP-D4_bonds_to_the_centre_Å": {"H₂O": [2.073, 2.13, 2.151, 2.156, 2.162, 2.167]}, "ωB97M-V_chemical_potential_less_that_with_no_outer_waters_kJ_per_mol": -14.9}]}, {"species": "C₂H₇NO", "spin": "singlet", "the_ligands'_movable_protons_are_on": {"alcohol O": 1}, "most_positive_proton": {"on": "O", "ωB97M-V_charge_e": 0.397, "B3LYP-D4_bond_length_Å": 0.97}, "ωB97M-V_most_negative_donor's_charge_e": -0.72, "ωB97M-V_levels_eV": {"highest filled": -9.259, "lowest empty": 1.244}, "ωB97M-V_dipole_D": 1.69, "ωB97M-V_SMD_solvation_energy_kJ_per_mol": -39.8, "B3LYP-D4_zero_point_energy_kJ_per_mol": 255.5, "symmetry_number": 1, "searched": {"relaxations by the learned potential": 132, "constitutions ranked by DFT": 2, "forms that DFT began to relax": 4}, "its_clusters_with_outer_waters": [{"hydrogen_bonds_given_to_the_outer_waters": 1, "hydrogen_bonds_taken_from_them": 3, "ωB97M-V_charge_on_them_e": -0.17, "ωB97M-V_chemical_potential_less_that_with_no_outer_waters_kJ_per_mol": 5.1}, {"hydrogen_bonds_given_to_the_outer_waters": 2, "hydrogen_bonds_taken_from_them": 3, "ωB97M-V_charge_on_them_e": -0.16, "ωB97M-V_chemical_potential_less_that_with_no_outer_waters_kJ_per_mol": 7.3}, {"hydrogen_bonds_given_to_the_outer_waters": 1, "hydrogen_bonds_taken_from_them": 2, "ωB97M-V_charge_on_them_e": -0.12, "ωB97M-V_chemical_potential_less_that_with_no_outer_waters_kJ_per_mol": 11.8}]}, {"species": "[Co(C₂H₇NO)(H₂O)₄]²⁺", "spin": "quartet", "spins_tried": ["quartet"], "ωB97M-V_⟨S²⟩": 3.755, "coordination_number": 6, "shape": "octahedral", "opposite_each_other": ["H₂O and H₂O", "H₂O and alcohol OH of C₂H₇NO", "H₂O and amine N of C₂H₇NO"], "bonds_to_the_centre": [{"donor": "amine N of C₂H₇NO", "B3LYP-D4_lengths_Å": [2.117], "ωB97M-V_bond_orders": [0.23]}, {"donor": "alcohol OH of C₂H₇NO", "B3LYP-D4_lengths_Å": [2.157], "ωB97M-V_bond_orders": [0.14]}, {"donor": "H₂O", "B3LYP-D4_lengths_Å": [2.124, 2.129, 2.132, 2.148], "ωB97M-V_bond_orders": [0.16, 0.16, 0.16, 0.15]}], "ωB97M-V_charges_e": {"Co": 1.41, "C₂H₇NO": 0.23, "H₂O, on average": 0.09}, "ωB97M-V_spin_on_the_centre": 2.79, "the_ligands'_movable_protons_are_on": {"alcohol O, bound to the centre": 1}, "most_positive_proton": {"on": "O", "ωB97M-V_charge_e": 0.435, "B3LYP-D4_bond_length_Å": 0.971}, "ωB97M-V_levels_eV": {"highest filled": -10.034, "lowest empty": 0.455}, "ωB97M-V_dipole_D": 1.83, "ωB97M-V_SMD_solvation_energy_kJ_per_mol": -864.1, "B3LYP-D4_zero_point_energy_kJ_per_mol": 523.2, "symmetry_number": 1, "searched": {"relaxations by the learned potential": 704, "constitutions ranked by DFT": 73, "forms that DFT began to relax": 19}, "other_forms": [{"form": "[Co(C₂H₇NO)(H₂O)₅]²⁺", "spin": "quartet", "shape": "octahedral", "donors": {"amine N of C₂H₇NO": 1, "H₂O": 5}, "the_ligands'_movable_protons_are_on": {"alcohol O": 1}, "free_energy_above_it_with_no_outer_waters_kJ_per_mol": {"ωB97M-V": 21.8, "PBE0-D3(BJ)": 19.9, "r²SCAN-D4": 18.1, "LC-ωPBE-D3(BJ)": 26.3}}, {"form": "[Co(C₂H₇NO)(H₂O)₃]²⁺", "spin": "quartet", "shape": "trigonal bipyramidal", "donors": {"amine N of C₂H₇NO": 1, "alcohol OH of C₂H₇NO": 1, "H₂O": 3}, "the_ligands'_movable_protons_are_on": {"alcohol O, bound to the centre": 1}, "free_energy_above_it_with_no_outer_waters_kJ_per_mol": {"ωB97M-V": 21.9, "PBE0-D3(BJ)": 16.7, "r²SCAN-D4": 21.6, "LC-ωPBE-D3(BJ)": 15.4}}], "B3LYP-D4_harmonic_wavenumbers_cm⁻¹": "13 74 84 91 97 128 129 138 148 159 166 177 188 222 245 259 295 306 314 339 358 370 391 398 412 442 523 546 566 586 600 622 873 894 1000 1018 1071 1087 1176 1224 1287 1322 1389 1440 1455 1471 1578 1581 1585 1587 1589 3047 3060 3113 3122 3477 3546 3749 3751 3752 3753 3776 3826 3826 3828 3830", "B3LYP-D4_atoms_Å": "Co 0.000 0.000 0.000; N 2.084 0.313 -0.202; C 2.734 -0.970 -0.547; C 2.128 -2.081 0.288; O 0.703 -2.038 0.067; H 2.302 1.019 -0.909; H 2.458 0.673 0.680; H 2.552 -1.167 -1.614; H 3.823 -0.940 -0.385; H 2.336 -1.927 1.359; H 2.525 -3.060 -0.020; O -0.663 2.022 -0.045; O -0.316 -0.284 -2.081; O 0.169 0.143 2.120; O -2.086 -0.469 0.209; H 0.466 -0.446 -2.633; H -2.473 -0.268 1.076; H -0.656 0.217 2.627; H -1.458 2.191 -0.575; H -0.011 2.679 -0.340; H 0.248 -2.632 0.685; H -2.322 -1.394 0.032; H 0.685 -0.555 2.555; H -0.836 0.391 -2.544", "forms_compared_with_outer_waters": {"about": "Each is from its own search, and as DFT left it. Their free energies are by ωB97M-V and the learned potential's vibrations, and are unsure by about 10 kJ/mol. ", "forms": [{"form": "[Co(C₂H₇NO)(H₂O)₄]²⁺", "spin": "quartet", "shape": "octahedral", "donors": {"amine N of C₂H₇NO": 1, "alcohol OH of C₂H₇NO": 1, "H₂O": 4}, "the_ligands'_movable_protons_are_on": {"alcohol O, bound to the centre": 1}, "free_energy_kJ_per_mol": 0}, {"form": "[Co(C₂H₇NO)(H₂O)₅]²⁺", "spin": "quartet", "shape": "octahedral", "donors": {"amine N of C₂H₇NO": 1, "H₂O": 5}, "the_ligands'_movable_protons_are_on": {"alcohol O": 1}, "free_energy_kJ_per_mol": 9}]}, "its_clusters_with_outer_waters": [{"hydrogen_bonds_given_to_the_outer_waters": 10, "hydrogen_bonds_taken_from_them": 4, "ωB97M-V_charge_on_them_e": 0.42, "B3LYP-D4_bonds_to_the_centre_Å": {"amine N of C₂H₇NO": [2.127], "alcohol OH of C₂H₇NO": [2.172], "H₂O": [2.129, 2.152, 2.176, 2.176]}, "ωB97M-V_chemical_potential_less_that_with_no_outer_waters_kJ_per_mol": -13.7}], "the_first_cluster's_B3LYP-D4_atoms_Å": "Co 0.000 0.000 0.000; N 2.115 -0.200 0.100; C 2.488 -1.426 -0.631; C 1.575 -2.562 -0.211; O 0.207 -2.133 -0.352; H 2.606 0.609 -0.286; H 2.414 -0.273 1.076; H 2.373 -1.230 -1.706; H 3.535 -1.717 -0.449; H 1.751 -2.827 0.844; H 1.754 -3.452 -0.834; O -0.126 2.069 0.486; O 0.334 0.504 -2.091; O -0.391 -0.479 2.086; O -2.128 -0.015 -0.316; H 0.630 1.440 -2.138; H -2.554 0.735 0.166; H -0.685 -1.419 2.135; H -1.054 2.344 0.680; H 0.208 2.616 -0.267; H -0.339 -2.589 0.349; H -2.627 -0.840 -0.098; H 0.445 -0.404 2.621; H -0.497 0.441 -2.613; O 1.225 3.076 -1.629; H 2.101 3.063 -1.162; H 1.164 3.925 -2.089; O -1.690 -2.797 -2.335; H -0.907 -2.603 -1.776; H -1.886 -1.941 -2.770; O 3.439 2.749 -0.106; H 4.125 3.432 -0.059; H 3.031 2.716 0.795; O -2.165 -0.091 -3.053; H -2.813 0.399 -3.581; H -2.396 0.063 -2.107; O -3.286 -2.483 -0.121; H -4.233 -2.648 -0.239; H -2.847 -2.718 -0.979; O 1.864 4.617 3.919; H 1.078 4.600 4.488; H 1.808 5.467 3.456; O -0.829 -5.501 2.712; H -1.275 -5.658 3.560; H -1.124 -6.230 2.144; O -1.288 -3.018 1.650; H -1.172 -3.922 2.030; H -2.151 -2.994 1.179; O 1.919 -0.013 3.379; H 1.867 0.030 4.346; H 2.014 0.926 3.074; O 2.007 2.447 2.224; H 1.922 3.235 2.811; H 1.163 2.384 1.724; O -2.192 1.080 3.481; H -1.562 0.467 3.028; H -2.864 0.506 3.879; O -2.767 2.209 1.111; H -2.719 1.896 2.053; H -3.467 2.877 1.062"}], "run_times": ["a search by a learned potential (OrbMol-v2, with a cheap continuum), with single points by B3LYP-D4 in C-PCM water in PySCF, 6 runs (3 to 30 atoms): 18 to 1,057 s each on 8 vCPUs (AMD EPYC).", "relaxation of the likeliest forms by B3LYP-D4 in C-PCM water, in PySCF, 2 runs (22 atoms): 819 to 1,046 s each on 8 vCPUs (AMD EPYC, Intel Xeon).", "a search by a learned potential (OrbMol-v2, with a cheap continuum), with single points and forces by B3LYP-D4 in C-PCM water in PySCF, 3 runs (22 to 30 atoms): 264 to 1,355 s each on 8 vCPUs (AMD EPYC).", "relaxation of the likeliest forms by B3LYP-D4 in C-PCM water, in PySCF, 2 runs (3 to 11 atoms): 17 to 141 s each on 4 vCPUs (AMD EPYC, Intel Xeon).", "vibrations by B3LYP-D4 in C-PCM water, in PySCF, 2 runs (3 to 11 atoms): 5 to 93 s each on 4 vCPUs (AMD EPYC).", "def2-TZVPD single points in PySCF, in four functionals in SMD water, and in ωB97M-V also in C-PCM and a vacuum, 13 runs (3 to 27 atoms): 11 to 1,366 s each on 4 vCPUs (AMD EPYC, Intel Xeon).", "vibrations by B3LYP-D4 in C-PCM water, in PySCF, 5 runs (16 to 27 atoms): 251 to 1,206 s each on 16 vCPUs (AMD EPYC, Intel Xeon).", "a search of outer waters by a learned potential (OrbMol-v2, with a cheap continuum), 8 runs (47 to 63 atoms): 714 to 1,146 s each on 32 vCPUs (AMD EPYC).", "relaxation with outer waters by B3LYP-D4 in C-PCM water, in PySCF, 6 runs (47 to 55 atoms): 538 to 1,806 s each on 16 vCPUs (AMD EPYC, Intel Xeon).", "vibrations with outer waters by B3LYP-D4 in C-PCM water, in PySCF, 16 runs (47 to 60 atoms): 1,372 to 2,274 s each on 32 vCPUs (AMD EPYC, Intel Xeon).", "def2-TZVPD single points in PySCF, in three functionals in SMD water, 6 runs (47 to 55 atoms): 525 to 1,709 s each on 16 vCPUs (AMD EPYC, Intel Xeon).", "relaxation of the likeliest forms by B3LYP-D4 in C-PCM water, in PySCF, 3 runs (27 to 30 atoms): 244 to 2,357 s each on 16 vCPUs (AMD EPYC, Intel Xeon).", "relaxation with outer waters by B3LYP-D4 in C-PCM water, in PySCF, 2 runs (60 to 63 atoms): 1,332 to 1,510 s each on 32 vCPUs (AMD EPYC, Intel Xeon).", "def2-TZVPD single points in PySCF, in three functionals in SMD water, 2 runs (60 to 63 atoms): 1,271 to 1,466 s each on 32 vCPUs (AMD EPYC, Intel Xeon)."]}